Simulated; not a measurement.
{"formula": "Ga4SnS7", "space_group": "Pc", "property": "the gap in a hybrid that is tuned to an exact condition in this crystal", "method": {"name": "an optimally tuned hybrid, starting from the crystal as relaxed in r²SCAN", "program": "Our DFT code; Quantum ESPRESSO 7.5 and the patched development version 8.0dev_s227 for the tuning; Wannier90 4.0.3", "run_in": "an optimally tuned hybrid with spin–orbit coupling", "in_general": "It is a PBE-based variant of Wing et al.'s hybrid (arXiv:2012.03278). Exact exchange has a share 1/ε∞ at long range. At short range it is tuned until removing an electron from a valence Wannier function costs its level's depth. Elements beyond Ni bring spin–orbit coupling. On 16 simple solids' measured cells, ours missed measured gaps by 0.13 eV on average, 0.4 at worst, allowing for omitted zero-point motion. Quantum ESPRESSO gives the energies, Wannier90 the function, pydefect the images' term and our DFT code the bands. Our own scripts find the share and the function's level and spread, and take spin–orbit coupling and off-mesh edges from a simpler hybrid.", "caveats": ["With r²SCAN's permittivity in place of a hybrid's, this version's gaps lay 0.1 eV under the published method's on average in 16 solids, and 0.3 eV under at most."]}, "notes": ["The crystal as relaxed in r²SCAN was calculated, with no atom moved, in a hybrid based on PBE whose share of exact exchange changes smoothly with the distance between electrons, from one value to another, and is half-way at 1.3 Å. That distance, set by a range parameter of 0.2 per bohr, is held fixed. Quantum ESPRESSO and Wannier90 tuned the share, and our DFT code gave the bands."], "structure": {"cell": {"a": 7.31, "b": 6.42, "c": 12.515, "beta": 106.36}, "sites": [["Ga", "2a", 0, 0.0605, 0], ["Ga", "2a", 0.2491, 0.4251, 0.508], ["Ga", "2a", 0.3703, 0.2469, 0.2424], ["Ga", "2a", 0.5044, 0.0726, 0.0022], ["Sn", "2a", 0.8489, 0.3677, 0.1984], ["S", "2a", 0.0916, 0.0642, 0.1915], ["S", "2a", 0.2163, 0.2435, 0.9294], ["S", "2a", 0.3629, 0.4198, 0.6924], ["S", "2a", 0.4771, 0.2628, 0.4367], ["S", "2a", 0.6029, 0.0608, 0.1935], ["S", "2a", 0.7325, 0.2586, 0.9565], ["S", "2a", 0.9626, 0.2702, 0.4358]], "relaxed_in": "r²SCAN", "starting_structure": "a measured one from the Crystallography Open Database"}, "values": {"band_gap_by_the_optimally_tuned_hybrid_in_eV": 3.77, "excess_of_the_least_direct_gap_over_the_band_gap_by_the_optimally_tuned_hybrid_in_eV": 0.21, "tuned_share_of_exact_exchange_at_short_range_in_%": 30.2, "spread_of_the_Wannier_function_that_it's_tuned_on_in_Å²": 2.2}, "notes_on_the_results": {"notes": ["At long range the share is 18.0%, the inverse of the electronic permittivity, which by perturbation theory in r²SCAN is 5.55, the mean of the principal values 5.22, 5.70 and 5.74.", "The share at short range was tuned on a Wannier function of the topmost isolated valence bands (22 per formula unit). Of the functions nearest to S, which make up 86% of the levels near the valence top, it had the highest mean level in a first trial. Its centre is at S, and its spread is 2.20 Å².", "In exact theory, taking an electron out of the highest filled level costs just that level's depth. A solid's bands are too spread out to show whether a hybrid obeys this, so it is asked of the function. In a cell of 48 atoms, with 0.35 eV added for the hole's periodic images, taking the electron out cost 0.07 eV more than the depth at a share of 27%, and 0.02 eV less than the depth at a share of 31%. A straight line through those gives the tuned share, 30.2%. An error of a tenth in the images' term would move that by 1.7 points.", "Band gap in the tuned hybrid, with spin–orbit coupling: 3.77 eV, indirect, from the zone-boundary point k = (0.5, 0, 0) to Γ. The least direct gap is 3.98 eV, at Γ. Without the coupling the band gap is the same. The change that the coupling makes was found on a coarser k-mesh. Here k is in the reciprocal axes of the conventional cell."]}, "run_times": {"this_calculation": ["Our DFT code, r²SCAN DFPT permittivity and Born charges with their ground state (24 atoms, 36 k-points, further k-points of its own for the field's response): 62 s on 16 vCPUs (AMD EPYC).", "pydefect, image-charge correction: 2 s on 4 vCPUs (AMD EPYC).", "Our DFT code, PBE0 single point with band energies (24 atoms, 24 k-points, bands at 4 k-points): 2.4 min on 32 vCPUs (AMD EPYC).", "Our DFT code, PBE0 single point with band energies (24 atoms, 9 k-points, bands at 7 k-points): 9.3 min on 16 vCPUs (AMD EPYC).", "Our DFT code, range-separated hybrid single point (24 atoms, 24 k-points): 1.7 min on 32 vCPUs (AMD EPYC).", "Our DFT code, range-separated hybrid single point (24 atoms, 9 k-points): 3.1 min on 16 vCPUs (AMD EPYC).", "Our DFT code, r²SCAN+SOC single point with band energies (24 atoms, 12 k-points, with a search for the band edges over many further k-points): 31 s on 16 vCPUs (AMD EPYC).", "Our DFT code, PBE0+SOC single point with band energies (24 atoms, 9 k-points, bands at 2 k-points): 7.2 min on 32 vCPUs (AMD EPYC)."]}}